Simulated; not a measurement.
{"formula": "Tl2InPuCl8", "space_group": "P2/m", "property": "band gap", "method": {"name": "HSE06, without phonons or spin–orbit coupling", "program": "dft", "known_error": "We have no test on such magnets, and in our tests on four magnetic dioxides of actinides HSE06 missed the measured gap by 0.3 eV on average."}, "notes": ["The least direct gap is taken within one spin.", "Spin–orbit coupling, which is left out, splits a partly filled f shell, and may change this gap markedly.", "Coordinates of k are in the reciprocal axes of the conventional cell.", "The remaining notes are on the crystal's structure and ground state.", "A partly filled 5f shell has several states in r²SCAN, and a calculation can end in one that is up to 0.1 eV per atom above the lowest, with another gap and another ranking of the magnetic orders.", "r²SCAN puts the filled 5f levels of plutonium too high and the empty ones too low, so the real gap may be much wider than r²SCAN's, as it was by 1.5 to 2 eV in our tests of three dioxides.", "r²SCAN+rVV10 can choose the wrong magnetic order, or give one to a crystal that really has none."], "caution": "The crystal's structure or ground state is in some doubt; see the notes after the results.", "values": {"band_gap_eV": 3.11, "gap_type": "indirect", "valence_top_at": "Γ", "conduction_bottom_at": "zone-boundary point k = (0.5, 0, 0.5)", "least_direct_gap_eV": 3.27, "least_direct_gap_at": "zone-boundary point k = (0.5, 0, 0.5)", "band_gap_with_spin_orbit_eV": null}, "structure": {"cell": {"a": 6.201, "b": 8.114, "c": 7.347, "beta": 89.71}, "sites": [["Tl", "2i", 0, 0.2359, 0], ["In", "1g", 0.5, 0, 0.5], ["Pu", "1h", 0.5, 0.5, 0.5], ["Cl", "2m", 0.3208, 0, 0.2084], ["Cl", "2n", 0.2786, 0.5, 0.1881], ["Cl", "4o", 0.2514, 0.2367, 0.6178]], "relaxed_in": "r²SCAN+rVV10", "starting_structure": "a calculated one from the Alexandria database"}, "ground_state": {"method": "r²SCAN+rVV10", "program": "dft", "energy_above_hull_meV_per_atom": 91, "band_gap_eV": 1.1, "band_gap_with_spin_orbit_eV": 0.9, "magnetic_order": "ferromagnetic", "kind_of_order_is_decided_in_this_method": false}, "notes_on_the_results": {"notes": ["Both edges belong to the majority spin.", "HSE06 with spin–orbit coupling isn't set up here for magnets. The change that the coupling makes in r²SCAN+rVV10 would leave a gap of 2.91 eV, but what it does to this partly filled shell there needn't hold in HSE06.", "The remaining notes are on the crystal's structure and ground state.", "The ground state's moments on plutonium are the spins alone, without the orbital moments that spin–orbit coupling brings. The real moments on plutonium, and their order, may be quite different, or they may vanish.", "The magnetic order is undecided, since the lowest states are too close to rank with confidence."]}, "run_times": {"this_property": ["HSE06 single point with band energies, 2 runs (12 atoms, 24 k-points, bands at 4 k-points, spin-polarised): 6.0 to 7.2 min each on 16 vCPUs (Intel Xeon).", "PBEsol+U single point, 2 runs (12 atoms, 8 k-points, spin-polarised): 14 to 22 s each on 4 vCPUs (Intel Xeon).", "PBEsol+U search for the lowest filling of the orbitals (12 atoms, 8 k-points, spin-polarised, light settings): 42 s on 4 vCPUs (Intel Xeon).", "Together these used 3.6 vCPU-hours."]}}